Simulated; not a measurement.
{"formula": "Y2Ir6B", "space_group": "Fm-3m", "property": "orbital make-up of the electronic states", "method": {"name": "r²SCAN, with Löwdin's projections of the states", "program": "our DFT code", "known_error": "In our tests on 61 crystals, our DFT code and VASP agreed within 0.05 eV on a centre and 1 point on a share nine times in ten, but another choice of orbitals often changes a share by 10 to 60% of itself, and typically moves a centre by 0.1 eV, or by 0.3 for an early metal's d and 0.7 for a metal's p."}, "notes": ["Our DFT code projects the states on free atoms' orbitals, made orthogonal by Löwdin's method, and our own script averages over energy, so counts and shares are approximate.", "A shell's centre is the mean energy of the middle 80% of its filled states, over all its element's atoms, and its marks are the means around their 10% and 90% points. Its count includes its share of the bonds, so a formally empty shell has one too.", "Energies are from the Fermi level, and states are counted down to −12 eV, or −17 for Y 4d and B 2p. A shell may have gaps between its marks, so its centre is a mean and needn't be a level. Weight in a distant band can pull a mark far out, and the centre too.", "Densities of states are of both spins, and are converged to about 5%, except beside narrow peaks and in dips. Those at the Fermi level are averaged over about 0.1 eV, so beside a steep edge they take in its tail.", "The rest of the states lies in shells that aren't named, such as most elements' outer s, or in no orbital, as between the atoms. Most metals' empty p shells aren't projected on, so their neighbours' counts and shares take in part of that weight.", "The d shell of Y is wide enough to take in part of the neighbours' states, so its weight in the filled states and at the Fermi level can be too high.", "These states are calculated without spin–orbit coupling, which would split Ir 5d."], "structure": {"cell": {"a": 8.203}, "sites": [["Y", "8c", 0.25, 0.25, 0.25], ["Ir", "24e", 0.2586, 0, 0], ["B", "4a", 0, 0, 0]], "relaxed_in": "r²SCAN", "starting_structure": "a calculated one from the Open Quantum Materials Database"}, "values": {"filled_shells": {"Y 4d": {"electrons_per_atom": 2.3, "centre_eV": -2.98, "lower_mark_eV": -5.6, "upper_mark_eV": -0.7}, "Ir 5d": {"electrons_per_atom": 7.9, "centre_eV": -2.82, "lower_mark_eV": -5.2, "upper_mark_eV": -0.9}, "B 2p": {"electrons_per_atom": 2.6, "centre_eV": -5.16, "lower_mark_eV": -7.1, "upper_mark_eV": -1.5}}, "states_at_the_fermi_level_per_eV_per_atom": 0.4, "mean_states_per_eV_per_atom_in_ranges_from_the_fermi_level": {"−1.5 to 0 eV": 1.02, "−0.3 to 0 eV": 0.46, "0 to 0.3 eV": 0.39, "0 to 1.5 eV": 0.37}, "shares_at_the_fermi_level_percent": {"Ir 5d": 72, "Y 4d": 10, "B 2p": 3, "the rest": 15}, "states_at_the_fermi_level_per_eV_per_atom_of_its_element": {"Y 4d": 0.18, "Ir 5d": 0.44, "B 2p": 0.11}}, "ground_state": {"method": "r²SCAN", "program": "our DFT code", "energy_above_hull_meV_per_atom": 0, "magnetic_order": "none"}, "notes_on_the_results": {"notes": ["Within 1.5 eV of the Fermi level the density of states, per eV and atom and averaged over about 0.1 eV, is highest (1.73) at −1.10 eV. Within 1.5 eV of the Fermi level it is lowest (0.014) at the upper end of that range."]}, "run_times": {"this_property": ["Our DFT code, r²SCAN single point with density of states (9 atoms, 8×8×8 k-mesh, 14×14×14 k-mesh for the density of states): 26 s on 4 vCPUs (AMD EPYC)."]}}